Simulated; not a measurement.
{"formula": "Ba2V4Te3O18", "space_group": "C2/c", "property": "relaxed structure and ground state", "method": {"name": "PBE0", "program": "dft", "in_general": "The crystal is relaxed with density functional theory in a plane-wave PAW code, using PBE0, a hybrid functional with a quarter of exact exchange, with spin. DFT starts from a learned potential's guess (PET-MAD or PET-OMat) where that lies near the starting structure, and from the starting structure too where the guess goes far. A few collinear magnetic orders are tried wherever a moment survives, and the relaxation keeps the starting symmetry unless such an order lowers it. All this is at 0 K, for perfectly ordered crystals, without zero-point energy, spin–orbit coupling, a Hubbard U or long-range dispersion forces. Here r²SCAN relaxes each crystal first and searches its magnetic orders. PBE0 then relaxes it again on a coarser k-mesh, and its energy is corrected to the usual mesh by the change that r²SCAN shows between the two. In HSE06, where we tested it, that leaves an error of about 2 meV per atom in an insulator, and up to 20 in a metal. Where both functionals give a crystal no moments and a gap of over 0.15 eV, and r²SCAN shows that the coarser mesh displaces its structure, that is corrected in the same way."}, "structure": {"cell": {"a": 19.961, "b": 5.777, "c": 14.859, "beta": 99.21}, "sites": [["Ba", "8f", 0.1649, 0.0838, 0.2947], ["V", "8f", 0.0171, 0.1069, 0.1009], ["V", "8f", 0.2279, 0.0388, 0.0911], ["Te", "4e", 0, 0.652, 0.25], ["Te", "8f", 0.1105, 0.3823, 0.9668], ["O", "8f", 0.029, 0.1727, 0.9828], ["O", "8f", 0.0435, 0.1348, 0.6843], ["O", "8f", 0.0526, 0.2267, 0.3782], ["O", "8f", 0.0788, 0.2765, 0.148], ["O", "8f", 0.09, 0.3028, 0.8428], ["O", "8f", 0.1689, 0.1198, 0.9884], ["O", "8f", 0.1984, 0.1676, 0.6472], ["O", "8f", 0.1931, 0.4417, 0.4311], ["O", "8f", 0.2366, 0.2626, 0.1592]], "relaxed_in": "PBE0", "starting_structure": "a measured one from the Crystallography Open Database", "before_relaxation": {"space_group": "C2/c", "cell": {"a": 19.81, "b": 5.619, "c": 14.817, "beta": 98.87}, "sites": [["Ba", "8f", 0.164, 0.0646, 0.2953], ["V", "8f", 0.0176, 0.0934, 0.1012], ["V", "8f", 0.2258, 0.0166, 0.0868], ["Te", "4e", 0, 0.6253, 0.25], ["Te", "8f", 0.1101, 0.3997, 0.9691], ["O", "8f", 0.0253, 0.1855, 0.9816], ["O", "8f", 0.0456, 0.155, 0.6861], ["O", "8f", 0.0528, 0.2106, 0.3734], ["O", "8f", 0.0802, 0.2718, 0.1486], ["O", "8f", 0.0906, 0.3262, 0.8438], ["O", "8f", 0.1667, 0.1241, 0.9864], ["O", "8f", 0.1944, 0.2002, 0.6409], ["O", "8f", 0.1944, 0.4144, 0.4371], ["O", "8f", 0.237, 0.2387, 0.1606]]}}, "values": {"volume_Å3_per_atom": 15.66, "density_g_per_cm3": 4.51, "band_gap_eV": 5.06, "least_direct_gap_eV": 5.11, "magnetic_order": "none"}, "measured": ["Measured at an unlisted temperature: a = 19.810 Å, b = 5.619 Å, c = 14.817 Å and β = 98.87° (Liang et al., Journal of Solid State Chemistry, 2017; COD 1560485). The relaxed volume is 3.8% larger. In the measured cell, the relaxed fractional coordinates put every atom within 0.22 Å of its measured place."], "notes_on_the_results": {"notes": ["Relaxed Ba₂V₄Te₃O₁₈: space group C2/c, 54 atoms in the primitive cell, 15.66 Å³ per atom, 4.51 g/cm³", "Neighbours: Ba has 10 O at 2.71 to 3.10 Å. V1 has 5 O (2 at 1.63 to 1.64, 2 at 1.85 to 1.88 and 1 at 2.15 Å, the nearest two 106° apart) [distorted VO₅ square pyramid]. V2 has 4 O at 1.62 to 1.83 Å [VO₄ tetrahedron, uneven bonds, angles 106 to 114°]. Te1 has 4 O (2 at 1.87 and 2 at 2.10 Å, the nearest two 98° apart). Te2 has 4 O at 1.88 to 2.08 Å. O1 has 2 V at 1.85 and 2.15 Å and 1 Te at 2.07 Å. O2, O6 and O8 have 1 Te at 1.87 to 2.08 Å, 1 V at 1.75 to 1.88 Å (Te–O–V 130 to 137°) and 1 Ba at 2.89 to 3.10 Å. O3 and O4 have 1 V at 1.63 to 1.64 Å and 1 Ba at 2.78 to 2.85 Å. O5 has 2 Te at 1.88 and 2.10 Å (130° apart) and 1 Ba at 2.84 Å. O7 and O9 have 1 V at 1.62 to 1.63 Å and 2 Ba at 2.71 to 3.08 Å. The shortest V–V distance is 3.21 Å and Ba–V 3.47 Å.", "DFT ends in this structure both from the starting structure and from a learned potential's guess. Those two relaxations were in r²SCAN, from whose result PBE0 went on.", "Formation energy: −2.150 eV per atom, from bcc Ba (space group Im-3m), bcc V (space group Im-3m), trigonal Te (space group P3_121) and O₂ molecules.", "Magnetism: no moments.", "r²SCAN had relaxed the crystal to 15.30 Å³ per atom.", "Band gap (PBE0): 5.06 eV, indirect, from the zone-boundary point k = (1, 0, 0) to a point near k = (0, 0.19, 0). The least direct gap is 5.11 eV, at the zone-boundary point k = (0.5, 0.5, 0). On this structure r²SCAN's gap is 3.30 eV, and its least direct gap is 3.34 eV. Here k is in the reciprocal axes of the conventional cell."]}, "run_times": {"this_calculation": ["The learned potential PET-OMat, first guess at the structure, which DFT may not use (54 atoms): 11 s on 4 vCPUs (Intel Xeon).", "r²SCAN single point, 4 runs (54 atoms): from 15 s (15 k-points, spin-polarised) to 33 s (60 k-points) on 16 vCPUs, summing to 1.7 min.", "r²SCAN single point (54 atoms, 9 k-points): 22 s on 4 vCPUs (AMD EPYC).", "r²SCAN relaxation, 2 runs (54 atoms): 28 s (15 k-points, 10 steps) and 28 s (10 k-points, 8 steps) on 16 vCPUs.", "PBE0 relaxation (54 atoms, 9 k-points, 11 steps): 2.5 min on 32 vCPUs (AMD EPYC).", "r²SCAN single point with band energies, 2 runs (54 atoms, 15 k-points): 95 s (bands at 36 k-points) and 1.8 min (bands at 38 k-points) on 16 vCPUs (Intel Xeon).", "PBE0 single point with band energies (54 atoms, 10 k-points, bands at 3 k-points): 51 s on 32 vCPUs (AMD EPYC).", "Together these used 3.4 vCPU-hours."]}}